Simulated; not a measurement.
{"formula": "Dy2S3", "space_group": "Pnma", "property": "elastic stiffness", "method": {"name": "r²SCAN, from the stresses under strains of about 1% with the atoms relaxed, at 0 K", "program": "our DFT code", "known_error": "In our tests of r²SCAN on semiconductors and insulators without moments, the bulk modulus was typically 6% from the measured one (167 crystals), and the shear modulus 4%, mostly too high (57)."}, "notes": ["The constants are the independent ones, in Voigt's notation, with x along a and y in the plane of a and b.", "The first three moduli are a polycrystal's, as Hill's means of Reuss's and Voigt's bounds, and they give the sound speeds and the Debye temperature. The hydrostatic bulk modulus is a single crystal's, in the limit of zero pressure. The minimum conductivity is Cahill's estimate of what vibrations alone would carry in the same solid fully disordered, at high temperature, and isn't the crystal's.", "An elastically stable crystal can still have unstable vibrations.", "With 4f held in the core, any softening from those electrons' order or their response to a strain is left out. In our tests on 19 such crystals of trivalent lanthanides, eight of them elements, the bulk modulus was typically 4% from the measured one.", "The remaining notes are on the crystal's structure and ground state.", "A real form can lie above another if it is made at high pressure or temperature. DFT can also misrank two forms, as r²SCAN puts rutile above anatase, and hcp Co above bcc.", "Dy is calculated as trivalent, with its 4f electrons held in the core, so their moment and levels are left out. Its PAW file is pslibrary's, regenerated with an added f projector that was set by agreement with VASP."], "caution": "The crystal's structure or ground state is in some doubt; see the notes after the results.", "structure": {"cell": {"a": 10.617, "b": 3.862, "c": 10.468}, "sites": [["Dy", "4c", 0.0102, 0.25, 0.1866], ["Dy", "4c", 0.1918, 0.25, 0.5039], ["S", "4c", 0.1191, 0.25, 0.9444], ["S", "4c", 0.2727, 0.25, 0.1955], ["S", "4c", 0.4539, 0.25, 0.873]], "relaxed_in": "r²SCAN", "starting_structure": "a measured one from the Crystallography Open Database"}, "values": {"bulk_modulus_GPa": 86.5, "shear_modulus_GPa": 46.5, "young_modulus_GPa": 118, "poisson_ratio": 0.27, "elastically_stable": true, "elastic_constants_GPa": {"C11": 162, "C12": 51.3, "C13": 67.3, "C22": 169, "C23": 53.1, "C33": 113, "C44": 55.7, "C55": 47.4, "C66": 44.1}, "density_g_per_cm3": 6.52, "hydrostatic_bulk_modulus_GPa": 85.5, "bulk_modulus_bounds_GPa": [85.5, 87.6], "shear_modulus_bounds_GPa": [45.4, 47.6], "universal_anisotropy_index": 0.28, "bulk_over_shear_modulus": 1.86, "young_moduli_along_x_y_z_GPa": [119, 141, 78.9], "linear_compressibilities_along_x_y_z_per_TPa": [2.8, 3.3, 5.61], "longitudinal_sound_speed_km_per_s": 4.77, "transverse_sound_speed_km_per_s": 2.67, "mean_sound_speed_km_per_s": 2.97, "debye_temperature_K": 319, "minimum_lattice_thermal_conductivity_W_per_m_K": 0.73}, "measured": ["Measured: Debye temperature 370 K (α).", "Measured: density 6.55 g/cm³ (orthorhombic).", "Measured: density 6.5 g/cm³ (type A)."], "ground_state": {"method": "r²SCAN", "program": "our DFT code", "energy_above_hull_meV_per_atom": 7, "magnetic_order_without_4f_moments": "none"}, "notes_on_the_results": {"notes": ["The remaining notes are on the crystal's structure and ground state.", "The crystal lies 7 meV per atom above another structure of this formula, one built by analogy with a form of Tm₂S₃, in space group Ia-3.", "At its size, the gap in r²SCAN is typically 20 to 40% too narrow, by our tests, and can be under half the real one."]}, "run_times": {"this_property": ["Our DFT code, r²SCAN relaxation in a fixed cell for the elastic constants, 7 runs (20 atoms, 126 k-points): from 19 s (3 steps) to 54 s (4 steps) on 16 vCPUs (AMD EPYC), summing to 4.4 min.", "Our DFT code, r²SCAN single point for the elastic constants (20 atoms, 126 k-points): 12 s on 16 vCPUs (AMD EPYC).", "Together these used 74 vCPU-minutes."]}}